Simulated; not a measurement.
{"material": "amorphous La₀.₉Lu₀.₁O₁.₅ on GaN", "family": "amorphous insulators on GaN and silicon carbide", "design": {"channel": "GaN", "host": "La", "guest": "Lu", "share": 0.1, "nitrogen": 0}, "what": "one cell of amorphous La₀.₉Lu₀.₁O₁.₅", "formula": "La34Lu4O57", "method": "Quenched from the melt with the learned potential PET-MAD, which also gave the vibrations, and relaxed with its cell in r²SCAN (our DFT code). The gap with vibrations is from one snapshot, so its difference from the gap at rest is noisy. A gap is at Γ. It passes over one filled level for every 20 anions, and up to as many empty ones that are spread over fewer than ten atoms. The optical permittivity is from r²SCAN in VASP.", "check_against_measurements": {"summary": "Barriers for holes were compared with 18 photoemission values from three groups, mostly of simple oxides on GaN. A change of insulator within one group's values was 0.63 eV off, against 1.03 eV for predicting no change, but among the metal oxides alone it was hardly better than predicting no change. Barriers for electrons failed the same check (1.6 eV off, no better than no change), and oxynitrides, the interface's own dipole and the other properties are unchecked.", "properties": {"barrier for holes": {"bar": "missed, with an error in a change of 0.63 eV, where 0.5 was allowed and predicting no change gives 1.03", "least_change_taken_as_resolved": "0.65 eV"}}, "failed": {"barrier for electrons": "an error in a change of 1.63 eV, against a bar of 0.50 and 1.60 for predicting no change"}}, "known_limit": "Against 12 measured cases on GaN and SiC, ten of this method's conduction edges were within about 0.8 eV, as often high as low. MgO's was about 3 eV too low, and that of an oxide of Al and Ti 1.5 eV too high. So a change in the barrier for electrons between insulators was no better than predicting none.", "caveats": ["By our own rule, a cell is partly crystallised if its cations' strongest Bragg peak is over half a perfect crystal's. Glassy ones have 0.15 to 0.4 of it, and some lie between.", "The hybrid's gaps of these glasses can miss those of real films by about 2 eV either way. Silica's is 9.9 eV against a measured 8.9 (Afanas'ev and Stesmans, 2000), and MgO's barriers on GaN are 2.3 eV for holes and 0.1 for electrons, against a measured 1.2 and 2.8 (Supardan and colleagues, 2019)."], "quench_ps": 14.1, "partly_crystallised": false, "density_g_cm3": 6.377, "optical_permittivity_zz": 4.111, "gap_ev": {"r2scan": 3.514, "hse06": 4.53, "dielectric_dependent_pbe0": 5.208, "dielectric_dependent_pbe0_with_vibrations": 4.954}, "cations": {"La": {"anions_around": 6.441, "median_bond_angstrom": 2.463}, "Lu": {"anions_around": 5.75, "median_bond_angstrom": 2.204}}, "largest_force_left_ev_angstrom": 0.045, "structure_from_learned_potential": {"lattice_angstrom": [[11.956, 0.0, 0.0], [0.0, 11.956, 0.0], [0.0, 0.0, 11.956]], "sites_fractional": [["La", 0.9345, 0.1506, 0.3774], ["La", 0.7973, 0.3691, 0.5365], ["O", 0.7147, 0.775, 0.557], ["La", 0.0473, 0.7136, 0.8578], ["O", 0.0741, 0.3989, 0.9926], ["O", 0.635, 0.3424, 0.4065], ["O", 0.1048, 0.3556, 0.2187], ["La", 0.9897, 0.9899, 0.0104], ["O", 0.0741, 0.56, 0.7261], ["La", 0.7538, 0.959, 0.5061], ["O", 0.3704, 0.8287, 0.2223], ["O", 0.1318, 0.1095, 0.3291], ["La", 0.6737, 0.2074, 0.9919], ["O", 0.8647, 0.5953, 0.8384], ["O", 0.7453, 0.7203, 0.192], ["O", 0.7959, 0.0324, 0.9901], ["O", 0.288, 0.484, 0.3309], ["O", 0.9351, 0.5178, 0.4731], ["O", 0.9325, 0.3242, 0.677], ["Lu", 0.7825, 0.6891, 0.7016], ["La", 0.9501, 0.702, 0.1723], ["O", 0.9403, 0.8962, 0.1959], ["La", 0.5329, 0.1532, 0.6456], ["O", 0.4557, 0.7491, 0.4291], ["La", 0.9366, 0.3292, 0.109], ["O", 0.5984, 0.8537, 0.0342], ["La", 0.2599, 0.1171, 0.4751], ["O", 0.9944, 0.1183, 0.7811], ["O", 0.2691, 0.1179, 0.9658], ["Lu", 0.0922, 0.2317, 0.6769], ["La", 0.198, 0.169, 0.1526], ["La", 0.237, 0.7903, 0.0837], ["La", 0.008, 0.9541, 0.6677], ["La", 0.1977, 0.4894, 0.1098], ["O", 0.9529, 0.7579, 0.6711], ["O", 0.4156, 0.2396, 0.5023], ["O", 0.3191, 0.3405, 0.0727], ["La", 0.0952, 0.4176, 0.3971], ["O", 0.1278, 0.7237, 0.2684], ["O", 0.368, 0.8759, 0.9552], ["O", 0.5341, 0.3271, 0.9207], ["La", 0.3335, 0.2824, 0.8798], ["La", 0.5426, 0.7178, 0.1995], ["La", 0.4436, 0.6935, 0.9064], ["O", 0.8644, 0.5221, 0.1255], ["O", 0.6498, 0.3438, 0.1494], ["O", 0.3605, 0.6221, 0.085], ["La", 0.2742, 0.9907, 0.8229], ["O", 0.8829, 0.333, 0.3306], ["O", 0.3824, 0.1386, 0.7535], ["O", 0.4047, 0.0809, 0.2839], ["O", 0.0942, 0.6583, 0.0409], ["O", 0.2636, 0.9184, 0.4377], ["La", 0.0969, 0.9183, 0.3227], ["La", 0.5852, 0.457, 0.7618], ["Lu", 0.4384, 0.9222, 0.3811], ["O", 0.5663, 0.5559, 0.3195], ["O", 0.8092, 0.9686, 0.7026], ["O", 0.6477, 0.7169, 0.8168], ["O", 0.7643, 0.063, 0.3251], ["O", 0.8157, 0.1633, 0.5421], ["La", 0.2837, 0.6776, 0.3749], ["La", 0.4511, 0.9832, 0.1087], ["La", 0.695, 0.9201, 0.8682], ["La", 0.2702, 0.5364, 0.7053], ["Lu", 0.0225, 0.6264, 0.5757], ["O", 0.0968, 0.9027, 0.8551], ["O", 0.1647, 0.9628, 0.1317], ["O", 0.6023, 0.0976, 0.1337], ["O", 0.1094, 0.2616, 0.502], ["O", 0.58, 0.594, 0.027], ["O", 0.835, 0.3018, 0.9236], ["O", 0.8908, 0.7976, 0.9807], ["O", 0.9591, 0.966, 0.4707], ["La", 0.4888, 0.4369, 0.0771], ["La", 0.4483, 0.4091, 0.4326], ["La", 0.9693, 0.4282, 0.8354], ["La", 0.7356, 0.4623, 0.2683], ["O", 0.1832, 0.5979, 0.519], ["O", 0.4115, 0.5018, 0.8425], ["O", 0.1726, 0.0693, 0.6446], ["O", 0.008, 0.1524, 0.1174], ["O", 0.7167, 0.5405, 0.6301], ["O", 0.2645, 0.6938, 0.8164], ["La", 0.8153, 0.1701, 0.7484], ["La", 0.7568, 0.6511, 0.9918], ["O", 0.5571, 0.0259, 0.4888], ["La", 0.7442, 0.9342, 0.1694], ["O", 0.6306, 0.0929, 0.82], ["La", 0.592, 0.1568, 0.3223], ["La", 0.5923, 0.6455, 0.5023], ["O", 0.5788, 0.902, 0.2689], ["O", 0.6555, 0.3047, 0.6763], ["O", 0.4651, 0.5148, 0.5971], ["O", 0.1947, 0.3493, 0.7571]]}, "structure_after_r2scan": {"lattice_angstrom": [[11.72, -0.241, 0.03], [-0.241, 12.339, 0.427], [0.03, 0.427, 11.426]], "sites_fractional": [["La", 0.9172, 0.1578, 0.385], ["La", 0.7993, 0.3954, 0.5172], ["O", 0.6814, 0.8024, 0.6284], ["La", 0.0451, 0.6787, 0.8618], ["O", 0.0522, 0.4619, 0.9688], ["O", 0.6318, 0.3804, 0.4151], ["O", 0.1006, 0.3616, 0.2029], ["La", 0.9973, 0.0147, 0.9998], ["O", 0.0686, 0.5582, 0.709], ["La", 0.7258, 0.9595, 0.5065], ["O", 0.3783, 0.8435, 0.2274], ["O", 0.125, 0.1372, 0.3536], ["La", 0.6798, 0.1868, 0.9825], ["O", 0.8584, 0.5636, 0.841], ["O", 0.7497, 0.7003, 0.222], ["O", 0.7987, 0.0129, 0.9864], ["O", 0.2716, 0.4904, 0.2987], ["O", 0.9476, 0.5398, 0.4297], ["O", 0.9703, 0.2863, 0.5921], ["Lu", 0.7961, 0.6893, 0.7107], ["La", 0.9461, 0.6791, 0.235], ["O", 0.9405, 0.8749, 0.18], ["La", 0.56, 0.1786, 0.629], ["O", 0.4063, 0.7496, 0.4839], ["La", 0.9244, 0.3492, 0.1123], ["O", 0.6288, 0.8121, 0.0292], ["La", 0.295, 0.1221, 0.4734], ["O", 0.0141, 0.1216, 0.7974], ["O", 0.2974, 0.1058, 0.9573], ["Lu", 0.124, 0.2234, 0.6659], ["La", 0.185, 0.1864, 0.1627], ["La", 0.2238, 0.8123, 0.0597], ["La", 0.004, 0.9386, 0.6751], ["La", 0.2076, 0.499, 0.0875], ["O", 0.9666, 0.7503, 0.6487], ["O", 0.4585, 0.24, 0.4529], ["O", 0.3072, 0.3276, 0.0658], ["La", 0.1051, 0.4047, 0.3994], ["O", 0.0945, 0.7373, 0.3709], ["O", 0.3816, 0.8748, 0.9338], ["O", 0.54, 0.3086, 0.9086], ["La", 0.3423, 0.2738, 0.8662], ["La", 0.5354, 0.7213, 0.1957], ["La", 0.4405, 0.6847, 0.908], ["O", 0.8591, 0.5271, 0.1349], ["O", 0.6384, 0.3179, 0.1568], ["O", 0.3542, 0.6545, 0.0924], ["La", 0.2872, 0.9942, 0.7999], ["O", 0.8682, 0.3331, 0.325], ["O", 0.3706, 0.1613, 0.7099], ["O", 0.4073, 0.0831, 0.2845], ["O", 0.0906, 0.6708, 0.0839], ["O", 0.259, 0.936, 0.44], ["La", 0.0933, 0.9339, 0.3364], ["La", 0.6028, 0.4684, 0.7613], ["Lu", 0.4354, 0.9126, 0.3978], ["O", 0.5235, 0.5797, 0.3442], ["O", 0.8212, 0.9874, 0.6976], ["O", 0.6295, 0.6479, 0.8272], ["O", 0.7611, 0.0612, 0.3113], ["O", 0.7498, 0.1614, 0.5283], ["La", 0.2841, 0.6725, 0.3569], ["La", 0.4129, 0.0081, 0.1047], ["La", 0.6945, 0.9103, 0.848], ["La", 0.2652, 0.525, 0.7102], ["Lu", 0.0423, 0.6407, 0.5353], ["O", 0.1178, 0.8874, 0.8808], ["O", 0.1733, 0.9814, 0.1407], ["O", 0.5955, 0.0693, 0.1285], ["O", 0.2247, 0.3036, 0.5156], ["O", 0.5925, 0.5654, 0.0855], ["O", 0.8466, 0.2876, 0.9283], ["O", 0.8498, 0.7888, 0.8649], ["O", 0.9438, 0.9766, 0.4759], ["La", 0.4886, 0.4098, 0.064], ["La", 0.4233, 0.4199, 0.4418], ["La", 0.9658, 0.4114, 0.8078], ["La", 0.7006, 0.4871, 0.257], ["O", 0.2019, 0.5634, 0.5111], ["O", 0.4124, 0.4938, 0.8775], ["O", 0.168, 0.0571, 0.6366], ["O", 0.9975, 0.1608, 0.1207], ["O", 0.727, 0.563, 0.6038], ["O", 0.2471, 0.6649, 0.8416], ["La", 0.8332, 0.1686, 0.7297], ["La", 0.7578, 0.652, 0.9966], ["O", 0.5303, 0.0239, 0.511], ["La", 0.747, 0.9213, 0.1797], ["O", 0.638, 0.0935, 0.8059], ["La", 0.5954, 0.1761, 0.3135], ["La", 0.5807, 0.6786, 0.5113], ["O", 0.6076, 0.8461, 0.3569], ["O", 0.7074, 0.3254, 0.6913], ["O", 0.4621, 0.5017, 0.616], ["O", 0.1801, 0.3485, 0.7738]]}, "run_times": ["r²SCAN and HSE06 on the channel's crystal in our DFT code (4 atoms): 11 s on 16 vCPUs (Intel Xeon).", "melt, quench and vibrations of the glass with PET-MAD, 6 runs (95 atoms): 823 to 1,118 s each on 4 vCPUs (AMD EPYC, Intel Xeon).", "r²SCAN relaxation of the glass in our DFT code, 6 runs (95 atoms): 360 to 1,036 s each on 16 vCPUs (Intel Xeon).", "levels of the glass in our DFT code, once with HSE06 and twice with dielectric-dependent PBE0, 6 runs (95 atoms): 427 to 945 s each on 16 vCPUs (Intel Xeon).", "melt and quench of the insulator on the channel with PET-MAD, 10 runs (277 atoms): 819 to 1,405 s each on 16 vCPUs (AMD EPYC, Intel Xeon).", "r²SCAN relaxation of the stack in our DFT code, 10 runs (367 atoms): 796 to 1,752 s each on 16 vCPUs (Intel Xeon)."]}